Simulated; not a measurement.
{"formula": "Be2TeSe", "space_group": "P-4m2", "property": "Bader charges", "method": {"name": "r²SCAN, with Bader's analysis of the density", "program": "our DFT code", "known_error": "In our tests on over 100 crystals, our DFT code's and VASP's mean charges of an element differed by 0.01 e in the median, and by about 0.3 e at most, in perchlorates, where our DFT code's match a calculation with all the electrons."}, "notes": ["A Bader charge is not an oxidation state: in a salt it's usually smaller, and in an alloy it also counts how the atoms share the space.", "Our own script averages the atoms' charges, and gives any maximum of the density on a bond between two like atoms of a non-metal or metalloid to those atoms.", "The values leave out spin–orbit coupling.", "The remaining notes are on the crystal's structure and ground state.", "The gap in r²SCAN is typically 20 to 30% too narrow, by our tests.", "With spin–orbit coupling a gap in r²SCAN is usually too narrow, so it needn't be nearer the real one than the gap without."], "structure": {"cell": {"a": 3.834, "c": 5.407}, "sites": [["Be", "2g", 0, 0.5, 0.2705], ["Te", "1a", 0, 0, 0], ["Se", "1c", 0.5, 0.5, 0.5]], "relaxed_in": "r²SCAN", "starting_structure": "a calculated one from the Open Quantum Materials Database"}, "values": {"mean_charges_e": {"Be": 1.6, "Te": -1.55, "Se": -1.64}, "mean_basin_volumes_Å3": {"Be": 2.7, "Te": 40.0, "Se": 34.1}}, "ground_state": {"method": "r²SCAN", "program": "our DFT code", "energy_above_hull_meV_per_atom": 42, "magnetic_order": "none"}, "run_times": {"this_property": ["Our DFT code, r²SCAN single point with Bader charges (4 atoms, 490 k-points): 8 s on 4 vCPUs (AMD EPYC)."]}}